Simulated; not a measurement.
{"material": "amorphous SiO₂/largely crystalline HfO₂ with an oxide layer of 75% Ba and 25% Nb", "family": "dipole layers between amorphous silica and largely crystalline hafnia", "design": {"dopant": "Nb", "codopant": "Ba", "share": 75}, "added_cations_1e14_per_cm2": {"Ba": 5.44, "Nb": 1.81}, "method": "Learned potentials made this structure. NEP89 quenched the two films, and PET-MAD relaxed them, and then, with every mass set to 25 u, melted the middle of the stack at 5000 K, held it at 3200 K for 4.5 ps, cooled it to 1400 K in 9 ps and then to 100 K, and relaxed it. r²SCAN at 500 eV (PAW, Γ point, dipole correction) then relaxed it for up to 12 steps, towards 0.12 eV/Å. Atoms tagged 0 stayed where the potentials put them, and those tagged 2 moved as one body. The undoped stacks' and crystalline oxides' values were calculated beforehand in the DFT code, with the same PAW files. A threshold shift is the vacuum step of a blank, which is the same stack with a layer of HfO₂, less this stack's.", "check_against_measurements": "This method missed its check: for six elements, differences between mean shifts were 0.32 V off, where 0.25 was allowed and predicting no change gives 0.44. That supports a large change's direction, and not its size. The other quantities are unchecked. No measured shift was compared for Ba. No measured shift was compared for Nb.", "limits": "There is no silicon channel, gate metal or fixed charge, and the layer was put at the interface by hand. The potentials have no explicit long-range electrostatics. PET-MAD's energies favour large dipoles more than r²SCAN's do, so it probably exaggerates differences between layers. The slab's free faces can set its gap. The melt's height is fixed by an assumed volume for each oxide, which the added thickness mostly repeats.", "note": "This is one small glass. Its step scatters from glass to glass by 0.6 to 1.2 V, depending on the layer, so only the mean of many is a prediction. A state's shares are as the DFT code divides it among the atoms, and another division would give other shares.", "zero_of_the_shifts": "The blank only adds HfO₂ to HfO₂, which should shift nothing, yet its vacuum step lies 0.26 ± 0.05 V from that of the stack with no layer, for an unknown cause. So the zero of these shifts is unsure by about that much, and those from the blank were mostly more negative than the measured ones.", "threshold_shift_of_all_cells_V": {"mean": -1.18, "standard_error": 0.075, "cells": 127, "mean_from_the_stack_with_no_layer": -0.92}, "r2SCAN": {"vacuum_step_hafnia_less_silica_eV": -0.256, "slab_gap_eV": 3.649, "highest_filled_state_shares": {"Si": 0.0, "O": 0.95, "Hf": 0.05, "Ba": 0.0, "Nb": 0.0}, "lowest_empty_state_shares": {"Si": 0.4, "O": 0.58, "Hf": 0.0, "Ba": 0.01, "Nb": 0.0}, "threshold_shift_V": -1.766, "largest_force_left_eV_per_angstrom": 0.046, "dopants": {"Ba": {"effective_coordination_number": 5.85, "oxygen_bond_angstrom": 2.72, "share_of_its_oxygens_on_Si": 0.68, "share_of_its_oxygens_on_Hf": 0.52}, "Nb": {"effective_coordination_number": 4.33, "oxygen_bond_angstrom": 1.909, "share_of_its_oxygens_on_Si": 0.4, "share_of_its_oxygens_on_Hf": 0.6}}, "Si_O_Si_bridges": 39, "oxygens_on_one_Si": 17, "O_O_bonds": 0}, "structure_from_the_learned_potentials": {"cell_angstrom": [10.5, 10.5, 30.0], "elements": "Si O Si O Si O Si Si O O O Si O Si O O O Si O O O O Si O Si O O O O Si O O O O O O Si Si Si Si Si O O O O O Si O O O O O O O O O Si O O O Si Si O O O Si O Si O O Si Si O O Hf Hf O O Hf O Hf O O O O Hf Hf O Hf O Hf O O Hf O O O O O Hf O Hf O O O O Hf O O O O Hf O O Hf O O Hf Hf O O Hf O Hf Hf O Hf O O O Hf O O O Hf O O O O O O Hf Hf O O O Ba Ba Nb Ba Ba Ba O Ba O O O O O O Nb O O", "tags": "0101000011111101111111011001100100101110100001111000001000010100110100101212211221211221122211122111212111112212111122111222121212212212221212221111111111111111111", "positions_angstrom": [[3.743, 9.258, 7.377], [5.294, 3.31, 11.155], [0.996, 9.025, 6.535], [4.553, 4.173, 14.982], [5.669, 6.847, 7.543], [3.729, 0.395, 7.59], [1.188, 6.043, 6.216], [9.689, 3.949, 5.984], [7.761, 3.325, 12.449], [1.802, 5.316, 12.033], [7.167, 4.948, 10.456], [8.702, 0.814, 9.293], [1.706, 8.143, 13.031], [0.837, 4.929, 13.289], [6.398, 7.084, 8.968], [9.706, 9.621, 14.751], [7.676, 7.42, 11.078], [5.605, 5.383, 14.483], [0.032, 3.568, 12.807], [8.864, 0.104, 10.625], [5.832, 5.194, 12.844], [0.933, 1.034, 15.421], [3.985, 4.706, 6.337], [2.55, 3.471, 16.778], [6.835, 0.328, 17.76], [5.349, 4.508, 5.412], [6.988, 3.467, 7.245], [7.098, 0.08, 16.186], [3.519, 10.046, 12.407], [10.188, 5.199, 8.65], [9.614, 4.097, 7.612], [0.956, 0.146, 12.922], [8.946, 6.193, 8.935], [3.477, 3.138, 6.576], [1.679, 6.965, 10.008], [4.702, 2.614, 8.657], [6.545, 4.184, 11.738], [0.014, 0.454, 14.25], [4.019, 3.188, 10.057], [4.295, 1.884, 7.273], [3.064, 4.485, 15.646], [2.595, 9.152, 6.228], [4.532, 5.652, 7.588], [8.241, 4.316, 5.279], [0.747, 9.041, 8.146], [3.258, 4.691, 9.915], [1.866, 5.383, 10.424], [4.789, 6.743, 14.845], [0.471, 4.638, 9.94], [8.18, 1.117, 6.241], [0.695, 7.567, 5.869], [9.844, 1.242, 8.25], [0.072, 10.287, 6.047], [0.232, 5.026, 5.398], [1.468, 9.415, 10.697], [2.716, 5.594, 5.812], [6.854, 4.629, 6.094], [5.634, 1.477, 6.46], [7.288, 1.22, 8.652], [2.037, 4.512, 14.363], [9.772, 1.103, 6.599], [9.094, 3.012, 13.38], [5.046, 8.304, 7.04], [3.22, 8.6, 8.77], [7.19, 8.624, 13.707], [7.595, 6.42, 9.872], [6.85, 6.189, 6.604], [1.731, 8.486, 9.402], [0.929, 5.877, 7.827], [10.278, 2.436, 5.8], [2.027, 9.509, 12.285], [7.044, 1.832, 7.156], [6.78, 4.746, 20.231], [3.036, 3.096, 22.708], [6.526, 2.723, 19.744], [1.787, 6.588, 24.294], [5.89, 4.843, 24.718], [6.742, 8.818, 20.662], [5.098, 10.105, 20.414], [0.64, 4.839, 24.721], [1.787, 3.09, 24.294], [0.552, 9.806, 19.1], [8.285, 3.09, 22.709], [1.774, 1.893, 20.457], [3.179, 10.12, 19.721], [9.699, 8.338, 23.19], [7.037, 3.091, 24.295], [3.058, 5.871, 16.544], [3.377, 3.233, 20.586], [0.643, 8.339, 24.715], [4.449, 8.342, 23.19], [5.564, 10.092, 22.905], [9.015, 7.305, 16.001], [1.442, 5.04, 17.99], [10.274, 6.142, 18.701], [0.642, 1.341, 24.717], [8.284, 6.594, 22.708], [9.849, 1.046, 21.059], [0.411, 3.372, 18.556], [7.796, 8.84, 15.458], [3.083, 4.844, 24.667], [6.19, 6.77, 20.413], [0.313, 6.587, 22.905], [5.458, 10.267, 18.42], [7.783, 6.906, 19.333], [9.546, 8.481, 21.027], [8.346, 10.062, 20.517], [8.574, 2.958, 19.542], [0.315, 3.091, 22.904], [3.034, 10.09, 22.707], [6.288, 7.987, 16.664], [9.7, 4.839, 23.191], [2.108, 4.749, 19.999], [4.607, 3.011, 19.107], [1.586, 10.325, 20.775], [8.374, 4.662, 17.359], [8.334, 1.344, 24.666], [1.786, 10.089, 24.292], [0.29, 7.887, 19.54], [4.45, 8.124, 21.078], [6.814, 0.936, 20.611], [9.7, 1.341, 23.191], [5.892, 1.341, 24.72], [7.036, 6.592, 24.293], [8.632, 5.122, 19.333], [3.084, 8.341, 24.665], [3.065, 6.672, 20.438], [3.084, 1.342, 24.66], [4.408, 1.433, 21.16], [8.331, 4.842, 24.663], [4.449, 4.842, 23.191], [3.522, 8.739, 16.652], [8.335, 8.341, 24.667], [8.284, 10.092, 22.709], [10.43, 2.938, 20.43], [5.563, 3.091, 22.906], [3.034, 6.591, 22.708], [5.892, 8.344, 24.717], [4.343, 5.081, 21.109], [0.311, 10.09, 22.905], [4.778, 6.811, 18.874], [4.452, 1.341, 23.189], [7.038, 10.091, 24.296], [5.563, 6.593, 22.903], [10.272, 5.995, 13.829], [8.191, 10.265, 18.507], [3.01, 2.058, 13.016], [9.493, 8.477, 12.213], [8.959, 5.427, 15.769], [2.997, 0.91, 17.452], [5.277, 8.08, 12.273], [1.182, 7.761, 15.44], [2.047, 7.006, 18.706], [9.338, 2.083, 16.954], [6.785, 1.95, 17.903], [7.051, 5.45, 15.138], [0.29, 5.246, 16.336], [9.819, 4.749, 21.033], [2.96, 2.212, 10.678], [9.31, 1.425, 13.662], [4.6, 7.354, 16.887], [8.932, 3.651, 14.845], [1.658, 8.146, 20.966]]}, "structure_after_r2SCAN": {"cell_angstrom": [10.5, 10.5, 30.0], "elements": "Si O Si O Si O Si Si O O O Si O Si O O O Si O O O O Si O Si O O O O Si O O O O O O Si Si Si Si Si O O O O O Si O O O O O O O O O Si O O O Si Si O O O Si O Si O O Si Si O O Hf Hf O O Hf O Hf O O O O Hf Hf O Hf O Hf O O Hf O O O O O Hf O Hf O O O O Hf O O O O Hf O O Hf O O Hf Hf O O Hf O Hf Hf O Hf O O O Hf O O O Hf O O O O O O Hf Hf O O O Ba Ba Nb Ba Ba Ba O Ba O O O O O O Nb O O", "tags": "0101000011111101111111011001100100101110100001111000001000010100110100101212211221211221122211122111212111112212111122111222121212212212221212221111111111111111111", "positions_angstrom": [[3.743, 9.258, 7.377], [5.276, 3.315, 11.151], [0.996, 9.025, 6.535], [4.588, 4.324, 14.936], [5.669, 6.847, 7.543], [3.729, 0.395, 7.59], [1.188, 6.043, 6.216], [9.689, 3.949, 5.984], [7.765, 3.396, 12.4], [1.861, 5.376, 11.997], [7.129, 4.919, 10.36], [8.701, 0.797, 9.285], [1.735, 8.234, 12.996], [0.876, 5.002, 13.24], [6.398, 7.084, 8.968], [9.786, 9.808, 14.744], [7.698, 7.359, 11.11], [5.64, 5.507, 14.388], [0.044, 3.674, 12.717], [8.862, 0.039, 10.585], [5.829, 5.268, 12.749], [1.023, 1.284, 15.247], [3.985, 4.706, 6.337], [2.6, 3.688, 16.765], [6.899, 0.606, 17.654], [5.349, 4.508, 5.412], [6.988, 3.467, 7.245], [7.133, 0.33, 16.079], [3.542, 10.132, 12.365], [10.188, 5.199, 8.65], [9.614, 4.097, 7.612], [0.978, 0.235, 12.831], [8.946, 6.193, 8.935], [3.477, 3.138, 6.576], [1.666, 6.981, 9.982], [4.702, 2.614, 8.657], [6.529, 4.216, 11.688], [0.066, 0.616, 14.156], [4.003, 3.194, 10.056], [4.295, 1.884, 7.273], [3.1, 4.65, 15.589], [2.595, 9.152, 6.228], [4.532, 5.652, 7.588], [8.241, 4.316, 5.279], [0.747, 9.041, 8.146], [3.261, 4.703, 9.863], [1.88, 5.4, 10.394], [4.864, 6.895, 14.701], [0.48, 4.648, 9.935], [8.18, 1.117, 6.241], [0.695, 7.567, 5.869], [9.844, 1.242, 8.25], [0.072, 10.287, 6.047], [0.232, 5.026, 5.398], [1.491, 9.461, 10.659], [2.716, 5.594, 5.812], [6.854, 4.629, 6.094], [5.634, 1.477, 6.46], [7.288, 1.22, 8.652], [2.062, 4.571, 14.314], [9.772, 1.103, 6.599], [9.116, 3.116, 13.312], [5.046, 8.304, 7.04], [3.22, 8.6, 8.77], [7.263, 8.873, 13.618], [7.593, 6.406, 9.872], [6.85, 6.189, 6.604], [1.731, 8.5, 9.4], [0.929, 5.877, 7.827], [10.278, 2.436, 5.8], [2.051, 9.591, 12.238], [7.044, 1.832, 7.156], [6.855, 5.033, 20.113], [3.098, 3.398, 22.603], [6.595, 3.012, 19.64], [1.849, 6.89, 24.19], [5.953, 5.145, 24.614], [6.82, 9.103, 20.553], [5.174, 10.395, 20.325], [0.703, 5.141, 24.616], [1.85, 3.392, 24.19], [0.646, 10.09, 18.978], [8.348, 3.392, 22.604], [1.842, 2.19, 20.341], [3.252, 10.431, 19.662], [9.761, 8.64, 23.086], [7.1, 3.393, 24.19], [3.107, 6.082, 16.412], [3.452, 3.523, 20.472], [0.705, 8.641, 24.61], [4.512, 8.644, 23.085], [5.627, 10.394, 22.8], [9.02, 7.473, 15.804], [1.491, 5.316, 17.914], [10.332, 6.459, 18.561], [0.705, 1.643, 24.613], [8.347, 6.896, 22.603], [9.935, 1.322, 20.954], [0.44, 3.692, 18.493], [7.844, 9.08, 15.375], [3.146, 5.146, 24.562], [6.267, 7.044, 20.296], [0.375, 6.889, 22.8], [5.526, 10.548, 18.326], [7.855, 7.19, 19.219], [9.644, 8.794, 20.92], [8.411, 10.345, 20.411], [8.644, 3.241, 19.473], [0.378, 3.393, 22.799], [3.096, 10.392, 22.602], [6.331, 8.184, 16.515], [9.762, 5.141, 23.087], [2.179, 5.041, 19.9], [4.678, 3.307, 18.994], [1.638, 10.624, 20.692], [8.434, 4.893, 17.256], [8.397, 1.646, 24.561], [1.848, 10.391, 24.187], [0.377, 8.18, 19.44], [4.521, 8.413, 20.964], [6.891, 1.222, 20.499], [9.762, 1.643, 23.086], [5.954, 1.643, 24.615], [7.098, 6.893, 24.189], [8.715, 5.406, 19.212], [3.147, 8.643, 24.56], [3.141, 6.963, 20.336], [3.146, 1.644, 24.555], [4.497, 1.744, 21.05], [8.394, 5.144, 24.558], [4.512, 5.144, 23.086], [3.593, 8.951, 16.516], [8.397, 8.643, 24.562], [8.346, 10.394, 22.604], [10.488, 3.234, 20.366], [5.626, 3.393, 22.801], [3.097, 6.893, 22.603], [5.955, 8.646, 24.612], [4.418, 5.375, 21.005], [0.373, 10.392, 22.8], [4.848, 7.079, 18.751], [4.514, 1.643, 23.084], [7.1, 10.393, 24.191], [5.626, 6.895, 22.798], [10.313, 6.088, 13.745], [8.257, 10.532, 18.392], [3.071, 2.101, 13.054], [9.529, 8.486, 12.227], [9.01, 5.595, 15.638], [3.102, 1.124, 17.396], [5.328, 8.189, 12.276], [1.211, 7.936, 15.417], [2.129, 7.284, 18.593], [9.464, 2.295, 16.922], [6.876, 2.225, 17.807], [7.102, 5.558, 14.994], [0.338, 5.459, 16.243], [9.889, 5.063, 20.926], [2.926, 2.248, 10.681], [9.334, 1.53, 13.543], [4.652, 7.553, 16.777], [8.994, 3.768, 14.772], [1.738, 8.441, 20.861]]}, "run_times": ["melt and quench of 2 cells with the learned potential PET-MAD, 64 runs (163 atoms): 2,901 to 10,385 s each on 4 vCPUs (AMD EPYC, Intel Xeon).", "r²SCAN relaxation, 127 runs (163 atoms): 127 to 1,508 s each on 16 vCPUs (AMD EPYC, Intel Xeon).", "HSE06 single point, 4 runs (163 atoms): 476 to 915 s each on 16 vCPUs (AMD EPYC, Intel Xeon)."]}